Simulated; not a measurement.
{"formula": "CrPd6Cu3", "space_group": "P2_1/m", "property": "magnetic ground state among collinear orders", "method": {"name": "r²SCAN", "program": "dft", "known_error": "On metals of V to Ni other than oxides and halides in our tests, it told rightly whether a magnet has a net moment or is an antiferromagnet in 82 of 96, made strong magnets' net moments 14% too large on average, and gave moments to 13 of 22 that have no magnetic order. Its competing phases and elements may have used any of our builds. Put on one zero, their energies agreed within 0.13 meV per atom in nine of ten, but about one magnetic run in fifty ended in another state."}, "notes": ["The moments are spins alone, and a site's is that within a sphere whose radius is about 0.4 of its atom's shortest bond.", "A label such as Pd1 counts that element's sites, in the structure's order.", "r²SCAN puts the magnetic metals Cr, Fe and Co too low in energy beside many of their compounds, so one that has been made can seem unstable, most of all where that element is among its competing phases.", "Plain r²SCAN's moments in the antiferromagnetic metals that we tested were about right where the measured ones are large, but 1 to 2 μB too high where those are about 2 μB or less. Plain r²SCAN also gives moments, small or large, to many metals that have no magnetic order."], "caution": "Some of these results are doubtful; see the notes after them.", "values": {"magnetic_order": "antiferromagnetic", "kind_of_order_is_decided_in_this_method": true, "net_moment_μB_per_formula_unit": 0.0, "site_moments_μB": {"Cr": [3.13, -3.13], "Pd1": [0.04, -0.04], "Pd2": [0.06, -0.06], "Pd4": [0.03, -0.03], "Pd5": [0.05, -0.05], "Pd6": [0.08, -0.08]}, "list_of_orders": [{"order": "the ground state's order (spins opposed in all of the Cr–Cr pairs at 2.96 Å, all at 6.54 Å, none at 7.18 Å and none at 7.86 Å)", "energy_meV_per_magnetic_atom": -57}, {"order": "spins opposed in half of the Cr–Cr pairs at 2.96 Å, half at 6.54 Å, none at 7.18 Å and half at 7.86 Å", "energy_meV_per_magnetic_atom": -46}, {"order": "spins opposed in all of the Cr–Cr pairs at 2.96 Å, none at 6.54 Å, all at 7.18 Å and none at 7.86 Å", "energy_meV_per_magnetic_atom": -44}, {"order": "spins opposed in half of the Cr–Cr pairs at 2.96 Å, half at 6.54 Å, all at 7.18 Å and half at 7.86 Å", "energy_meV_per_magnetic_atom": -42}, {"order": "parallel spins", "energy_meV_per_magnetic_atom": 0}]}, "structure": {"cell": {"a": 7.194, "b": 4.396, "c": 9.502, "beta": 112.34}, "sites": [["Cr", "2e", 0.0402, 0.25, 0.4209], ["Pd", "2e", 0.1478, 0.25, 0.7209], ["Pd", "2e", 0.3418, 0.25, 0.332], ["Pd", "2e", 0.5347, 0.25, 0.9261], ["Pd", "2e", 0.738, 0.25, 0.5152], ["Pd", "2e", 0.8404, 0.25, 0.8263], ["Pd", "2e", 0.9276, 0.25, 0.128], ["Cu", "2e", 0.2368, 0.25, 0.0307], ["Cu", "2e", 0.4459, 0.25, 0.6322], ["Cu", "2e", 0.6249, 0.25, 0.2222]], "relaxed_in": "r²SCAN", "starting_structure": "a calculated one from the Alexandria database"}, "ground_state": {"method": "r²SCAN", "program": "dft", "energy_above_hull_meV_per_atom": 42}, "notes_on_the_results": {"notes": ["By their coarse meshes of k-points, the list's energies can be several meV off.", "Spins are opposed in all of the Cr–Cr pairs at 2.84 Å. The spins form (001) layers 1.4 to 7.4 Å apart, two up and two down.", "This is the lowest state found from ten collinear starts. The list's distances and energies, per Cr, are from rougher runs with fewer k-points, on the structure relaxed from parallel spins. With the two compared states relaxed and with the full k-points, this state lies 87 meV per Cr below parallel spins. The list leaves out further states, from −41 up.", "By our own fit to the orders' energies, the couplings compete. So a non-collinear order, which this search leaves out, may be lower."]}}